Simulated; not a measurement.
{"formula": "Co3O5F", "space_group": "P2/m", "property": "a calculation that gave no result", "of": {"calculation": "magnetocrystalline anisotropy", "settings": {"functional": "r2SCAN", "self-consistent": false}}, "method": {"name": "magnetocrystalline anisotropy, for the crystal as relaxed in r²SCAN+U (U = 2.3 eV on Co)", "program": "dft"}, "notes": ["The remaining notes are on the crystal's structure and ground state.", "r²SCAN+U can choose the wrong magnetic order, or give one to a crystal that really has none."], "caution": "The crystal's structure or ground state is in some doubt; see the notes after the results.", "structure": {"cell": {"a": 4.396, "b": 2.843, "c": 12.607, "beta": 91.27}, "sites": [["Co", "1a", 0, 0, 0], ["Co", "1h", 0.5, 0.5, 0.5], ["Co", "2m", 0.0197, 0, 0.6608], ["Co", "2n", 0.4824, 0.5, 0.8394], ["O", "2m", 0.3262, 0, 0.4264], ["O", "2m", 0.3317, 0, 0.7601], ["O", "2m", 0.3373, 0, 0.0887], ["O", "2n", 0.1582, 0.5, 0.9257], ["O", "2n", 0.1796, 0.5, 0.5894], ["F", "2n", 0.1683, 0.5, 0.2596]], "relaxed_in": "r²SCAN+U (U = 2.3 eV on Co)", "starting_structure": "a calculated one from the Materials Project"}, "ground_state": {"method": "r²SCAN+U", "program": "dft", "energy_above_hull_meV_per_atom": 171, "magnetic_order": "ferromagnetic"}, "notes_on_the_results": {"notes": ["The anisotropy is not settled, since the spins' response to spin–orbit coupling comes out unstable. An unstable response may be the method's fault, or the calculated collinear order may be no minimum.", "The remaining notes are on the crystal's structure and ground state.", "The crystal comes out as a metal with its U, which suits insulators: a U favours moments, and an order of charges or orbitals that would open a gap can be missed."]}, "run_times": {"this_calculation": ["r²SCAN single point with force-theorem magnetic anisotropy, stopped by an error, 3 runs (18 atoms, 240 k-points, spin-polarised): 78 s to 4.0 min each on 16 vCPUs, summing to 7.4 min."]}}